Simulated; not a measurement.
{"formula": "Nb2MoO8", "space_group": "P1", "property": "Raman spectrum", "method": {"name": "harmonic modes at Γ, from force constants, Born charges and Raman tensors by perturbation theory in r²SCAN, with Placzek's formula for a powder's areas at 532 nm and 300 K, off resonance", "program": "Our DFT code, with our own scripts for the modes, their symmetries and their areas", "known_error": "In our tests on 40 insulators, half of 110 measured Raman lines were met within 1.4%, and nine in ten within 7%; the line of largest area was the one that is measured strongest in 8 of 10 crystals (whose spectra we took from memory), and no efficiency was set against a measured one."}, "notes": ["Strongest means of largest area. Widths aren't calculated, and a narrow line may stand taller.", "Only a few kinds of bond are examined in naming a mode's motion, so it may also stretch others.", "Stability away from Γ wasn't calculated.", "The remaining notes are on the crystal's structure and ground state.", "The gap in r²SCAN is typically 20 to 30% too narrow, by our tests."], "caution": "Some of these results are doubtful; see the notes after them.", "values": {"lines_allowed_by_symmetry": 30, "strongest_line_cm-1": 718, "strongest_line_percent_of_area": 35, "strongest_line_efficiency_1e-9_per_cm_per_sr": 2100, "total_efficiency_1e-9_per_cm_per_sr": 6000, "lines": [{"frequency_cm-1": 61, "symmetry": "A", "area_percent_of_strongest": "<1", "kinetic_energy_and_motion": "Mo 40%, O 35%, Nb 24%"}, {"frequency_cm-1": 90, "symmetry": "A", "area_percent_of_strongest": "<1", "kinetic_energy_and_motion": "Mo 41%, Nb 29%, O 29%"}, {"frequency_cm-1": 108, "symmetry": "A", "area_percent_of_strongest": 4, "kinetic_energy_and_motion": "Nb 76%, O 22%"}, {"frequency_cm-1": 136, "symmetry": "A", "area_percent_of_strongest": 23, "kinetic_energy_and_motion": "Nb 91%"}, {"frequency_cm-1": 194, "symmetry": "A", "area_percent_of_strongest": 1, "kinetic_energy_and_motion": "O 80%, Nb 17%"}, {"frequency_cm-1": 202, "symmetry": "A", "area_percent_of_strongest": 3, "kinetic_energy_and_motion": "O 73%, Mo 15%"}, {"frequency_cm-1": 210, "symmetry": "A", "area_percent_of_strongest": 2, "kinetic_energy_and_motion": "O 76%, Nb 21%"}, {"frequency_cm-1": 212, "symmetry": "A", "area_percent_of_strongest": 12, "kinetic_energy_and_motion": "O 91%"}, {"frequency_cm-1": 234, "symmetry": "A", "area_percent_of_strongest": 2, "kinetic_energy_and_motion": "O 82%, Nb 17%"}, {"frequency_cm-1": 245, "symmetry": "A", "area_percent_of_strongest": 3, "kinetic_energy_and_motion": "O 75%, Nb 18%"}, {"frequency_cm-1": 271, "symmetry": "A", "area_percent_of_strongest": 6, "kinetic_energy_and_motion": "O 94%"}, {"frequency_cm-1": 280, "symmetry": "A", "area_percent_of_strongest": 4, "kinetic_energy_and_motion": "O 89%"}, {"frequency_cm-1": 284, "symmetry": "A", "area_percent_of_strongest": 3, "kinetic_energy_and_motion": "O 94%"}, {"frequency_cm-1": 298, "symmetry": "A", "area_percent_of_strongest": 4, "kinetic_energy_and_motion": "O 94%"}, {"frequency_cm-1": 316, "symmetry": "A", "area_percent_of_strongest": 2, "kinetic_energy_and_motion": "O 87%"}, {"frequency_cm-1": 324, "symmetry": "A", "area_percent_of_strongest": 4, "kinetic_energy_and_motion": "O 78%, Nb 16%"}, {"frequency_cm-1": 326, "symmetry": "A", "area_percent_of_strongest": 4, "kinetic_energy_and_motion": "O 85%"}, {"frequency_cm-1": 328, "symmetry": "A", "area_percent_of_strongest": 7, "kinetic_energy_and_motion": "O 73%, Nb 15%"}, {"frequency_cm-1": 360, "symmetry": "A", "area_percent_of_strongest": 7, "kinetic_energy_and_motion": "O 69%, Mo 17%"}, {"frequency_cm-1": 370, "symmetry": "A", "area_percent_of_strongest": 3, "kinetic_energy_and_motion": "O 72%, Mo 15%"}, {"frequency_cm-1": 468, "symmetry": "A", "area_percent_of_strongest": "<1", "kinetic_energy_and_motion": "O 95%; stretches Nb–O"}, {"frequency_cm-1": 485, "symmetry": "A", "area_percent_of_strongest": "<1", "kinetic_energy_and_motion": "O 71%, Mo 16%"}, {"frequency_cm-1": 489, "symmetry": "A", "area_percent_of_strongest": "<1", "kinetic_energy_and_motion": "O 80%"}, {"frequency_cm-1": 630, "symmetry": "A", "area_percent_of_strongest": 19, "kinetic_energy_and_motion": "O 99%; stretches Nb–O"}, {"frequency_cm-1": 697, "symmetry": "A", "area_percent_of_strongest": 4, "kinetic_energy_and_motion": "O 91%; stretches Nb–O"}, {"frequency_cm-1": 718, "symmetry": "A", "area_percent_of_strongest": 100, "kinetic_energy_and_motion": "O 90%; stretches Nb–O"}, {"frequency_cm-1": 765, "symmetry": "A", "area_percent_of_strongest": 24, "kinetic_energy_and_motion": "O 89%; stretches Mo–O"}, {"frequency_cm-1": 768, "symmetry": "A", "area_percent_of_strongest": 6, "kinetic_energy_and_motion": "O 95%; stretches Nb–O and Mo–O"}, {"frequency_cm-1": 869, "symmetry": "A", "area_percent_of_strongest": 29, "kinetic_energy_and_motion": "O 91%; stretches Mo–O"}, {"frequency_cm-1": 957, "symmetry": "A", "area_percent_of_strongest": 5, "kinetic_energy_and_motion": "O 96%; stretches Nb–O and Mo–O"}], "optical_modes_by_where_symmetry_allows_them": {"Raman and infrared": "30A"}, "mean_electronic_permittivity": 4.87}, "structure": {"cell": {"a": 3.855, "b": 3.982, "c": 10.274, "alpha": 89.59, "beta": 79.19, "gamma": 89.85}, "sites": [["Nb", "1a", 0, 0, 0], ["Nb", "1a", 0.3686, 0.1323, 0.2625], ["Mo", "1a", 0.2764, 0.1532, 0.6317], ["O", "1a", 0.1059, 0.0658, 0.8135], ["O", "1a", 0.238, 0.5828, 0.6315], ["O", "1a", 0.2877, 0.0742, 0.4492], ["O", "1a", 0.3681, 0.5784, 0.2603], ["O", "1a", 0.4761, 0.0607, 0.0486], ["O", "1a", 0.7226, 0.0939, 0.6315], ["O", "1a", 0.8936, 0.072, 0.2135], ["O", "1a", 0.9983, 0.5542, 0.0014]], "relaxed_in": "r²SCAN", "starting_structure": "a calculated one from the Alexandria database"}, "ground_state": {"method": "r²SCAN", "program": "our DFT code", "energy_above_hull_meV_per_atom": 14, "magnetic_order": "none"}, "repeats": [{"of": "the Raman spectrum", "report": ["The force constants were calculated again, by displacements in VASP with r²SCAN, on the first calculation's structure, with no atom relaxed again. The highest mode lies at 958 cm⁻¹. The line at 718 cm⁻¹ moves to 722. Both programs then gave strengths in PBEsol, VASP from the permittivity with the atoms moved along a mode, and VASP's is 1.01 times our DFT code's for the line at 722 cm⁻¹. With the new frequencies, the strongest line is then at 722 cm⁻¹, and has an efficiency of 2135 × 10⁻⁹ per cm and steradian. VASP repeated the strength of one line alone, and any other line keeps the first calculation's, at its new frequency. Each line's motion is the first calculation's, so a different mixing of the modes of one symmetry would go unseen. A repeated strength is our DFT code's in r²SCAN, scaled by the two programs' ratio in PBEsol, so an error that our DFT code makes only in r²SCAN would go unseen.", "A value that rests on strengths which weren't repeated (here the scattering efficiency of all the Raman lines above 50 cm⁻¹, longitudinal ones aside; the share of the strongest Raman line in the spectrum's area) isn't checked by this."], "run_times": {"this_calculation": ["Our DFT code, PBEsol DFPT Raman tensors and χ⁽²⁾ with their ground state (11 atoms, 108 k-points, 400-point k-mesh for the density and further k-points of its own for the field's response): 2.3 min on 16 vCPUs (AMD EPYC)."]}}], "notes_on_the_results": {"notes": ["In the vibration at 718 cm⁻¹, with the largest move of an atom taken as 0.1 Å, the first-order changes of length include −0.02 to +0.11 Å for Nb–O (1.78 to 2.01 Å long, and changing most at 1.78).", "With a least direct gap of only 2.82 eV in r²SCAN, the Raman strengths are rough, and in our test a gap of 1.2 eV gave ZnO the wrong strongest line. They grow fast as a gap narrows, so any error in the gap shows in them, and a laser of 2.33 eV that is near the real gap, or above it, gives other strengths, by resonance.", "Polar modes are given at their transverse frequencies, with only the Raman area that is scattered within about 15 cm⁻¹ of those. Their longitudinal and oblique waves scatter at other frequencies, up to 994 cm⁻¹, and are left out of the lines, the total and the shares."]}, "run_times": {"this_property": ["Our DFT code, r²SCAN DFPT Γ-point phonons, permittivity and Born charges with their ground state (11 atoms, 112 k-points, further k-points of its own for the field's response): 43 s on 16 vCPUs (AMD EPYC).", "Our DFT code, r²SCAN DFPT Raman tensors and χ⁽²⁾ with their ground state (11 atoms, 108 k-points, further k-points of its own for the field's response): 2.0 min on 16 vCPUs (AMD EPYC).", "Together these used 43 vCPU-minutes."]}}